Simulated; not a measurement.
{"formula": "Na2CaFeCl6", "space_group": "P1", "property": "magnetic ground state among collinear orders", "method": {"name": "r²SCAN+U (U = 2.5 eV on Fe)", "program": "dft", "known_error": "On oxides and halides with a U in our tests, it told rightly whether a magnet has a net moment or is an antiferromagnet in 158 of 184, missed measured ordered moments by 0.3 μB on average, and gave an order to 10 of 11 that really have none. Its competing phases and elements may have used any of our builds. Put on one zero, their energies agreed within 0.13 meV per atom in nine of ten, but about one magnetic run in fifty ended in another state."}, "notes": ["The moments are spins alone, and a site's is that within a sphere whose radius is about 0.4 of its atom's shortest bond.", "A label such as Cl2 counts that element's sites, in the structure's order.", "In our tests on five chlorides and bromides, the gap in r²SCAN with a U was up to 1.5 eV too narrow.", "With a U, an order of the d orbitals can distort a crystal far more than it really does."], "caution": "Some of these results are doubtful; see the notes after them.", "structure": {"cell": {"a": 6.77, "b": 6.812, "c": 7.173, "alpha": 90.6, "beta": 117.66, "gamma": 119.72}, "sites": [["Na", "1a", 0, 0, 0], ["Na", "1a", 0.0101, 0.5081, 0.5097], ["Ca", "1a", 0.4093, 0.7043, 0.1117], ["Fe", "1a", 0.4037, 0.2006, 0.6033], ["Cl", "1a", 0.2538, 0.4192, 0.3413], ["Cl", "1a", 0.2621, 0.3119, 0.8217], ["Cl", "1a", 0.5112, 0.9451, 0.8253], ["Cl", "1a", 0.5131, 0.0951, 0.346], ["Cl", "1a", 0.8829, 0.5654, 0.8263], ["Cl", "1a", 0.925, 0.8326, 0.3407]], "relaxed_in": "r²SCAN+U (U = 2.5 eV on Fe)", "starting_structure": "a calculated one from the Alexandria database"}, "values": {"magnetic_order": "ferromagnetic", "kind_of_order_is_decided_in_this_method": false, "net_moment_μB_per_formula_unit": 4.0, "magnetisation_T": 0.19, "site_moments_μB": {"Fe": 3.63, "Cl2": 0.03, "Cl4": 0.03}, "list_of_orders": [{"order": "spins opposed in none of the Fe–Fe pairs at 6.77 Å, none at 6.82 Å, all at 7.17 Å and all at 7.20 Å", "energy_meV_per_magnetic_atom": -0.2}, {"order": "spins opposed in none of the Fe–Fe pairs at 6.77 Å, all at 6.82 Å, none at 7.17 Å and all at 7.20 Å", "energy_meV_per_magnetic_atom": -0.2}, {"order": "spins opposed in all of the Fe–Fe pairs at 6.77 Å, half at 6.82 Å, all at 7.17 Å and all at 7.20 Å", "energy_meV_per_magnetic_atom": -0.2}, {"order": "spins opposed in all of the Fe–Fe pairs at 6.77 Å, half at 6.82 Å, all at 7.17 Å and none at 7.20 Å", "energy_meV_per_magnetic_atom": -0.1}, {"order": "parallel spins", "energy_meV_per_magnetic_atom": 0}]}, "ground_state": {"method": "r²SCAN+U", "program": "dft", "energy_above_hull_meV_per_atom": 25}, "notes_on_the_results": {"notes": ["By their coarse meshes of k-points, the list's energies can be several meV off.", "The lowest orders that were compared lie within 1 meV per magnetic atom of each other, so in this method the crystal would order only below about 10 K, if at all, unless other pairs of spins couple more strongly.", "The crystal's relaxation began in space group R3 with 10 atoms in the primitive cell, and didn't keep that symmetry.", "The magnetic order is undecided, since the lowest states are too close to rank with confidence. One of them has opposed spins and no net moment, and the values are for another.", "No state is clearly lower than this one, of those found from nine collinear starts. The list's distances and energies, per Fe, are from rougher runs with fewer k-points, on the structure relaxed from parallel spins. With the full k-points, and relaxed only where that promised a gain, the best other state lies 0.2 meV per Fe lower. That is so slight that parallel spins are shown by convention. The gap depends on the order: in r²SCAN+U and on the same k-points, another state, with opposed spins and no net moment, has a gap that is 0.06 eV wider. The list leaves out further states, from −0.1 up.", "The electrons with a U may settle in several states, and this is the lowest that a search found in this cell. The orbitals with a U have less symmetry than the starting structure, and the atoms were free to follow. A run that starts from free atoms' orbitals, with high parallel spins, ends instead in a metal. That lies 81 meV per atom above the lowest state that a search of the orbitals finds, with both on a starting guess that a learned potential had relaxed and DFT hadn't."]}}